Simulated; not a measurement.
{"formula": "Tl2Cu(SeO3)2", "space_group": "C2/m", "property": "electric field gradients and quadrupole couplings", "method": {"name": "r²SCAN+U+rVV10 (U = 3 eV on Cu)", "program": "dft", "known_error": "In our tests on 74 crystals, none a known magnet or with a U, 83 quadrupole couplings lay typically 10% from the measured ones, but small ones can be far off, and in four salts with nearly degenerate d orbitals Fe's Mössbauer splittings were mostly 1.6 to 3 times too large."}, "notes": ["The gradients are for atoms at rest. Vzz is the tensor's principal value of largest size. A coupling is the size of eQVzz/h, for the isotope's tabulated quadrupole moment Q (Stone, IAEA, INDC(NDS)-0833, 2021). A site's number counts its element's sites in the structure's order.", "Spin–orbit coupling is left out, which can move the gradients at and beside Tl. In our tests it moved some heavy elements' by next to nothing, and Bi's in Bi₂Se₃ by over half.", "We haven't compared a gradient at Tl with measurement, so the known error doesn't cover it.", "The gradients are those of the magnetic state, whose order, uneven filling of the orbitals or slight distortion can give a site a gradient or an asymmetry that the structure's symmetry forbids. Where it makes a site's atoms differ, the largest is given. An NQR line leaves out the hyperfine field of that order, which would split it.", "The remaining notes are on the crystal's structure and ground state.", "In our tests on ten oxides and oxychlorides of divalent Cu, the gap in r²SCAN with a U missed measured ones by 0.4 eV on average, and was from 1.0 too narrow to 0.4 too wide.", "r²SCAN+U+rVV10 can choose the wrong magnetic order, or give one to a crystal that really has none.", "Where Cu is beyond divalent, the gap and the moments can be false: r²SCAN with a U gave both to LaCuO₃, whose films are paramagnetic metals (Wang et al., arXiv:2504.07369, 2025)."], "caution": "The crystal's structure or ground state is in some doubt; see the notes after the results.", "values": {"sites": {"Tl": {"Vzz_1e21_V_per_m2": -17.7, "asymmetry": 0.16}, "Cu": {"Vzz_1e21_V_per_m2": -6.37, "asymmetry": 0.02, "Vzz_axis": "at 89° to its shortest bond (to O)", "isotope": "63Cu", "quadrupole_coupling_size_MHz": 33.9, "highest_NQR_line_MHz": 16.9}, "Se": {"Vzz_1e21_V_per_m2": -35.0, "asymmetry": 0.07}, "O1": {"Vzz_1e21_V_per_m2": 14.0, "asymmetry": 0.12, "isotope": "17O", "quadrupole_coupling_size_MHz": 8.64, "highest_NQR_line_MHz": 2.58}, "O2": {"Vzz_1e21_V_per_m2": 13.9, "asymmetry": 0.48, "isotope": "17O", "quadrupole_coupling_size_MHz": 8.62, "highest_NQR_line_MHz": 2.48}}}, "structure": {"cell": {"a": 11.952, "b": 5.253, "c": 7.609, "beta": 128.05}, "sites": [["Tl", "4i", 0.1861, 0, 0.7404], ["Cu", "2a", 0, 0, 0], ["Se", "4i", 0.4429, 0, 0.6818], ["O", "4i", 0.378, 0, 0.1481], ["O", "8j", 0.1063, 0.2492, 0.2354]], "relaxed_in": "r²SCAN+U+rVV10 (U = 3 eV on Cu)", "starting_structure": "a calculated one from the Alexandria database"}, "ground_state": {"method": "r²SCAN+U+rVV10", "program": "dft", "energy_above_hull_meV_per_atom": 39, "magnetic_order": "antiferromagnetic"}, "notes_on_the_results": {"notes": ["By Löwdin's projections, Cu's d orbitals hold 9.29 electrons, and dxy + dx²−y² − (dxz + dyz)/2 − dz² is −0.59, with z along the axis of Vzz. These counts move charge from anions to cations, so they compare only between sites with like neighbours, and to about 0.03 electron. A positive imbalance makes Vzz more positive, but uneven p orbitals, which aren't counted, often outweigh it.", "The remaining notes are on the crystal's structure and ground state.", "The electrons with a U may settle in several states, and this is the lowest that a search found in this cell."]}, "run_times": {"this_property": ["r²SCAN+U+rVV10 single point with electric field gradients (22 atoms, 120 k-points, spin-polarised): 83 s on 16 vCPUs (Intel Xeon).", "r²SCAN+U+rVV10 single point (22 atoms, 120 k-points, spin-polarised): 92 s on 16 vCPUs (Intel Xeon).", "Together these used 47 vCPU-minutes."]}}